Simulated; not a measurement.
{"property": "hyperfine couplings of a paramagnetic defect, as ESR and ENDOR would see them", "host": "Hf₀.₅Zr₀.₅O₂ in hafnia's polar orthorhombic form, with Hf and Zr in alternate (001) planes", "formula": "HfZrO4", "defect": "C on a site of O next to F on a site of O", "symbol": "C_O–F_O", "charge": 0, "spin_S": "1/2", "lies_on": "site 1 of O's 4 kinds (1 Hf and 2 Zr at a mean 2.11 Å in the crystal) and site 4 of O's 4 kinds (2 Hf and 2 Zr at a mean 2.19 Å in the crystal)", "method": "Every coupling is calculated by DFT, and not measured, in the plane-wave PAW program VASP 6.6.1 (a patched build), with the tensors as in Szász, Hornos, Marsman and Gali (Phys. Rev. B 88, 075202). Each is under its method's name: the screened hybrid HSE06; DD-PBE0, an unscreened hybrid with a share of 1/ε∞ = 0.205 of exact exchange (with ε∞ from r²SCAN in our DFT code); the meta-GGA r²SCAN; or the GGA PBEsol. With less exact exchange a trapped carrier tends to spread further. The cell has 144 sites, on r²SCAN's lattice from our DFT code, with the Γ point alone, a cutoff of 400 eV and the PAW files C, F, Hf_sv, O and Zr_sv_GW. The starting structure and the spin came from an earlier search over sites, shapes and spins, in r²SCAN and HSE06 in our DFT code. HSE06 relaxed it at that spin, aiming at forces under 0.05 eV/Å. Each method was then made self-consistent at that one structure and spin, from HSE06's orbitals. The contact term includes VASP's perturbative term for the core's polarisation at C, F and O, which VASP finds with a GGA's potential in every method. It leaves out the frozen core's polarisation at Hf and Zr. No quadrupole coupling is given for Hf, as the field gradient there depends too much on the PAW file or on spin–orbit coupling. The calculation is scalar-relativistic, with no spin–orbit coupling, and so has no g shift and no orbital term. It has no vibrations either. Nuclear spins, moments and abundances are from EasySpin's table, after Stone (IAEA INDC(NDS)-0658 and 0650).", "lab_check": "For nuclei other than transition-metal guests' own, the method passed its check against 73 measured couplings of 45 centres: HSE06's median error in a coupling's size was 7%, with 65 within 30%. DD-PBE0's was 7%, r²SCAN's 10% and PBEsol's 19%. HSE06's median error in 16 measured quadrupole couplings' sizes was 8%, and 58 of 71 centres had the point group of their source's model. Signs weren't checked, and many of the measured values were read from abstracts or from others' tables. Another 8 measured centres have no finished calculation.", "known_error": "In tests in HSE06 on a few centres, the largest coupling of the atom with the most spin changed by up to 7% in a cell twice as large (5 centres, in SiC, AlN, Si₃N₄ and HfO₂), by up to 3% with a higher cutoff and finer grids (9 centres), and by under 1% when relaxed further (10). In the first two of those tests, weaker couplings changed by up to 11% and 6%. All of those were at the Γ point. For five more centres in smaller cells of InGaZnO₄, In₂O₃ and ZnO, three of them at a mean-value point, the higher cutoff and finer grids changed none by over 4%. In narrower gaps the spin reaches further, and the errors are larger: for Se⁺ in Si, in PBEsol, 512 sites on a mesh changed the nearest Si's coupling by about 20%, and a weaker one by over a factor of two. Each PAW file was tested on a few small radicals or free ions, against all-electron X2C in PySCF in the same functional, with the coupling's operator by our own code. Each isotope below has VASP's error in a for the worst test with s-like spin, and for the worst with pure p or d spin, whose a comes from polarisation alone, where there was such a test. Those errors are percentages of the all-electron HSE06 value, and a positive one lies on the side away from zero. With p or d spin, much of r²SCAN's and PBEsol's difference from HSE06 in a is this error in the core's treatment, so b and the atoms' spins compare the functionals more fairly. The field gradients weren't tested in that way. Quadrupole couplings of B, Zn, Ga, Ge and In may be somewhat off. Searching 61 defects again, with three times the random moves, found a lower state at 7 of their 183 stable charges (4%).", "definitions": "Couplings are for H = S·A·I, with the state's whole spin S, and include the sign of the isotope's magnetic moment. The isotropic part a is the contact term. The axial part b is half of the dipolar principal value of largest size, so an axial tensor has a + 2b along its axis and a − b across it. At g = 2, 28.0 MHz splits a line by 1 mT. Vzz is the electric field gradient's principal value of largest size, and η is |Vxx − Vyy|/|Vzz|. In the methods other than HSE06, b and Vzz are from the principal values whose axes lie nearest to HSE06's. An atom's spin is the net spin, in electrons, of all the space that is nearer to it than to any other atom, so a vacancy's is shared among its neighbours. The parts by angular momentum are those within its PAW sphere, which misses much of a diffuse orbital and can take in some of a neighbour's. Places are in Å from the defect's middle. They and the axes are in the Cartesian frame of the primitive cell below. A small v is a vacancy.", "notes": ["In the search this charge was never the lowest, at any Fermi level in the gap, so it would be seen only out of equilibrium, as after light or irradiation.", "A small a of Zr is rough, and wasn't used in finding the point group. The couplings were calculated with VASP's fine grid doubled. "], "structure_in_HSE06": {"in_words": "One C lies on a 4-fold site of O, with 2 Hf at 2.15 to 2.26 Å, 2 Zr at 2.20 to 2.22 Å and 5 O at 2.55 to 2.79 Å. One F lies on a 3-fold site of O, with 2 Zr at 2.20 to 2.28 Å, 1 Hf at 2.26 Å, 5 O at 2.44 to 2.82 Å and 1 C at 2.82 Å. Those two atoms are 2.82 Å apart.", "atoms_as_element_x_y_z_spin": ["C 0.37 -1.32 -0.30 0.68", "F -0.37 1.32 0.30 0.00", "Hf 1.84 -0.45 -1.61 0.00", "Zr -1.26 -0.58 0.96 0.01", "Zr 1.48 -2.82 0.91 0.06", "Hf -0.83 2.30 -1.68 0.00", "Hf -0.79 -2.82 -1.54 0.05", "Zr 1.58 2.28 0.99 0.00", "O 0.47 3.52 -0.34 0.00", "O 0.25 -1.46 -2.85 0.06", "O 0.23 -1.45 2.24 0.06", "O -2.90 0.55 0.19 0.00", "O -0.28 -3.89 0.20 0.00", "O -2.17 3.23 -0.34 0.00", "O -2.31 -1.90 -0.33 0.01", "O 0.92 1.22 2.73 0.00", "O 3.12 -1.78 -0.34 0.00", "O 2.35 0.61 0.19 0.02", "O 0.90 1.25 -2.30 0.00", "O -1.72 0.56 2.79 0.00"]}, "spin_on_all_atoms_by_element": {"HSE06": {"C": 0.68, "F": 0.0, "Hf": 0.05, "O": 0.19, "Zr": 0.08}, "DD-PBE0": {"C": 0.67, "F": 0.0, "Hf": 0.05, "O": 0.2, "Zr": 0.08}, "r²SCAN": {"C": 0.67, "F": 0.0, "Hf": 0.05, "O": 0.2, "Zr": 0.08}, "PBEsol": {"C": 0.61, "F": 0.0, "Hf": 0.05, "O": 0.24, "Zr": 0.09}}, "isotopes": {"¹³C": {"I": "1/2", "γ/2π_MHz/T": 10.708, "natural_abundance_percent": 1.07, "tests_on_radicals": {"with s-like spin": {"all_electron_a_in_HSE06_MHz": 288, "VASP's_error_percent": {"HSE06": 1, "r²SCAN": 9, "PBEsol": 5}}, "with pure p spin": {"all_electron_a_in_HSE06_MHz": 83.2, "VASP's_error_percent": {"HSE06": 5, "r²SCAN": 40, "PBEsol": 19}}, "VASP's_error_in_b_in_HSE06_percent": 3}}, "¹⁹F": {"I": "1/2", "γ/2π_MHz/T": 40.078, "natural_abundance_percent": 100.0, "tests_on_radicals": {"with s-like spin": {"all_electron_a_in_HSE06_MHz": 999, "VASP's_error_percent": {"HSE06": -1, "r²SCAN": 7, "PBEsol": 0}}, "with pure p spin": {"all_electron_a_in_HSE06_MHz": 153, "VASP's_error_percent": {"HSE06": 32, "r²SCAN": 205, "PBEsol": 59}}, "VASP's_error_in_b_in_HSE06_percent": 1}}, "¹⁷⁷Hf": {"I": "7/2", "γ/2π_MHz/T": 1.728, "Q_barn": 3.37, "natural_abundance_percent": 18.6, "tests_on_radicals": {"with pure d spin": "none", "with s-like spin": {"all_electron_a_in_HSE06_MHz": 511, "VASP's_error_percent": {"HSE06": 10, "r²SCAN": 10, "PBEsol": 12}}, "VASP's_error_in_b_in_HSE06_percent": -7}}, "⁹¹Zr": {"I": "5/2", "γ/2π_MHz/T": -3.975, "Q_barn": -0.176, "natural_abundance_percent": 11.22, "tests_on_radicals": {"with pure d spin": {"all_electron_a_in_HSE06_MHz": 241, "VASP's_error_percent": {"HSE06": 16, "r²SCAN": 58}}, "with s-like spin": {"all_electron_a_in_HSE06_MHz": -255, "VASP's_error_percent": {"HSE06": -12, "r²SCAN": -9, "PBEsol": -10}}, "VASP's_error_in_b_in_HSE06_percent": 0}}, "¹⁷O": {"I": "5/2", "γ/2π_MHz/T": -5.774, "Q_barn": -0.0256, "natural_abundance_percent": 0.038, "tests_on_radicals": {"with s-like spin": {"all_electron_a_in_HSE06_MHz": -275, "VASP's_error_percent": {"HSE06": 3, "r²SCAN": 15, "PBEsol": 6}}, "with pure p spin": {"all_electron_a_in_HSE06_MHz": -58.8, "VASP's_error_percent": {"HSE06": 5, "r²SCAN": 69, "PBEsol": 19}}, "VASP's_error_in_b_in_HSE06_percent": 2}}}, "about_the_shells": "No symmetry was imposed on the runs. The approximate point group has those of the crystal's operations that keep the nearby atoms within 0.07 Å (0.2 Å in a flexible network, if its bonds match), and the main spins and their couplings within 15%, in HSE06 or on a mesh if one was run. Spins and tensors are averaged over it, since the supercell and its k-point often have less symmetry than the defect. Where they split like nuclei by more than that, the group found is too low. A shell is the nuclei of one element that lie about as far from the defect's middle and whose principal values match within about 5% of the largest, by symmetry or by chance. Its values are their mean, and its place, neighbours and axis are those of one of them. Only the defect's own atoms, those with the most spin and the most strongly coupled are given, and none that lies nearly as close to the defect's image in the next cell. The values are for one frozen structure, whose spin can be gathered on fewer atoms than ESR finds. A real centre that hops or tunnels between like distortions shows their average, and one on another of the host's sites may differ.", "approximate_point_group": "C1", "shells": [{"nucleus": "¹³C", "count": 1, "role": "the defect's own and the one with the most spin in HSE06", "place_Å": "0.37 -1.32 -0.30", "neighbours": "2 Hf at 2.15 to 2.26 Å and 2 Zr at 2.20 to 2.22 Å", "spin_on_each_atom": {"HSE06": 0.678, "DD-PBE0": 0.67, "r²SCAN": 0.666, "PBEsol": 0.615}, "spin_in_its_sphere_in_HSE06": {"s": 0.016, "p": 0.338}, "isotropic_a_MHz": {"HSE06": 29.5, "DD-PBE0": 27.9, "r²SCAN": 79.6, "PBEsol": 32.5}, "core's_part_of_a_in_HSE06_MHz": -67.9, "axial_b_MHz": {"HSE06": 58.1, "DD-PBE0": 57.7, "r²SCAN": 59.4, "PBEsol": 52.2}, "principal_values_in_HSE06_MHz": [146, -29.2, -28.0], "axis_of_b_in_HSE06": "0.37 0.14 0.92"}, {"nucleus": "¹⁹F", "count": 1, "role": "the defect's own", "place_Å": "-0.37 1.32 0.30", "from_the_nearest_atom_with_the_most_spin_Å": 2.82, "neighbours": "2 Zr at 2.20 to 2.28 Å, 1 Hf at 2.26 Å and 1 O at 2.44 Å", "spin_on_each_atom": {"HSE06": 0.001, "DD-PBE0": 0.001, "r²SCAN": 0.0, "PBEsol": 0.001}, "isotropic_a_MHz": {"HSE06": -4.54, "DD-PBE0": -4.48, "r²SCAN": -5.39, "PBEsol": -4.75}, "core's_part_of_a_in_HSE06_MHz": -0.25, "axial_b_MHz": {"HSE06": 2.59, "DD-PBE0": 2.57, "r²SCAN": 2.7, "PBEsol": 2.32}, "principal_values_in_HSE06_MHz": [-8.8, -5.47, 0.65], "axis_of_b_in_HSE06": "-0.40 0.88 -0.24"}, {"nucleus": "¹⁷⁷Hf", "count": 1, "place_Å": "-0.79 -2.82 -1.54", "from_the_nearest_atom_with_the_most_spin_Å": 2.26, "neighbours": "6 O at 2.07 to 2.31 Å and 1 C at 2.26 Å", "spin_on_each_atom": {"HSE06": 0.048, "DD-PBE0": 0.047, "r²SCAN": 0.046, "PBEsol": 0.041}, "spin_in_its_sphere_in_HSE06": {"s": 0.002, "p": 0.007, "d": 0.032}, "isotropic_a_MHz": {"HSE06": 82.3, "DD-PBE0": 79.6, "r²SCAN": 78.0, "PBEsol": 61.7}, "axial_b_MHz": {"HSE06": 12.9, "DD-PBE0": 12.8, "r²SCAN": 12.7, "PBEsol": 11.9}, "principal_values_in_HSE06_MHz": [108, 70.0, 68.8], "axis_of_b_in_HSE06": "0.51 0.69 0.51"}, {"nucleus": "⁹¹Zr", "count": 1, "place_Å": "1.48 -2.82 0.91", "from_the_nearest_atom_with_the_most_spin_Å": 2.22, "neighbours": "6 O at 2.04 to 2.32 Å and 1 C at 2.22 Å", "spin_on_each_atom": {"HSE06": 0.06, "DD-PBE0": 0.06, "r²SCAN": 0.06, "PBEsol": 0.062}, "spin_in_its_sphere_in_HSE06": {"s": 0.008, "p": 0.003, "d": 0.039, "f": 0.001}, "isotropic_a_MHz": {"HSE06": -36.6, "DD-PBE0": -34.3, "r²SCAN": -32.0, "PBEsol": -28.2}, "axial_b_MHz": {"HSE06": -7.84, "DD-PBE0": -7.8, "r²SCAN": -7.73, "PBEsol": -7.37}, "principal_values_in_HSE06_MHz": [-52.3, -31.0, -26.6], "axis_of_b_in_HSE06": "-0.40 0.87 -0.28", "quadrupole_coupling_eQVzz/h_MHz": {"HSE06": -20.2, "DD-PBE0": -20.3, "r²SCAN": -19.5, "PBEsol": -20.7}, "η_in_HSE06": 0.78}, {"nucleus": "¹⁷O", "count": 1, "place_Å": "0.25 -1.46 -2.85", "from_the_nearest_atom_with_the_most_spin_Å": 2.55, "neighbours": "2 Zr at 2.13 to 2.25 Å and 2 Hf at 2.15 to 2.25 Å", "spin_on_each_atom": {"HSE06": 0.059, "DD-PBE0": 0.06, "r²SCAN": 0.06, "PBEsol": 0.067}, "spin_in_its_sphere_in_HSE06": {"s": 0.004, "p": 0.044}, "isotropic_a_MHz": {"HSE06": -29.5, "DD-PBE0": -28.6, "r²SCAN": -32.0, "PBEsol": -24.2}, "core's_part_of_a_in_HSE06_MHz": 7.13, "axial_b_MHz": {"HSE06": -9.09, "DD-PBE0": -9.23, "r²SCAN": -9.46, "PBEsol": -10.0}, "principal_values_in_HSE06_MHz": [-47.6, -20.5, -20.2], "axis_of_b_in_HSE06": "0.05 0.13 0.99", "quadrupole_coupling_eQVzz/h_MHz": {"HSE06": -1.18, "DD-PBE0": -1.18, "r²SCAN": -1.21, "PBEsol": -1.2}, "η_in_HSE06": 0.79}, {"nucleus": "¹⁷O", "count": 1, "place_Å": "0.23 -1.45 2.24", "from_the_nearest_atom_with_the_most_spin_Å": 2.55, "neighbours": "2 Hf at 2.12 to 2.23 Å and 2 Zr at 2.15 to 2.27 Å", "spin_on_each_atom": {"HSE06": 0.055, "DD-PBE0": 0.056, "r²SCAN": 0.057, "PBEsol": 0.064}, "spin_in_its_sphere_in_HSE06": {"s": 0.003, "p": 0.039}, "isotropic_a_MHz": {"HSE06": -22.9, "DD-PBE0": -22.1, "r²SCAN": -25.9, "PBEsol": -18.4}, "core's_part_of_a_in_HSE06_MHz": 6.45, "axial_b_MHz": {"HSE06": -8.43, "DD-PBE0": -8.56, "r²SCAN": -8.8, "PBEsol": -9.37}, "principal_values_in_HSE06_MHz": [-39.7, -14.5, -14.4], "axis_of_b_in_HSE06": "-0.22 -0.24 0.94", "quadrupole_coupling_eQVzz/h_MHz": {"HSE06": -1.14, "DD-PBE0": -1.12, "r²SCAN": -1.15, "PBEsol": -0.95}, "η_in_HSE06": 0.84}, {"nucleus": "¹⁷O", "count": 1, "place_Å": "-1.72 -4.50 -2.30", "from_the_nearest_atom_with_the_most_spin_Å": 4.3, "neighbours": "2 Hf at 2.07 to 2.12 Å and 1 Zr at 2.14 Å", "spin_on_each_atom": {"HSE06": 0.017, "DD-PBE0": 0.018, "r²SCAN": 0.02, "PBEsol": 0.022}, "spin_in_its_sphere_in_HSE06": {"s": 0.001, "p": 0.015}, "isotropic_a_MHz": {"HSE06": -10.9, "DD-PBE0": -10.7, "r²SCAN": -11.6, "PBEsol": -9.31}, "core's_part_of_a_in_HSE06_MHz": 2.39, "axial_b_MHz": {"HSE06": -3.03, "DD-PBE0": -3.09, "r²SCAN": -3.42, "PBEsol": -3.6}, "principal_values_in_HSE06_MHz": [-17.0, -7.93, -7.88], "axis_of_b_in_HSE06": "0.40 0.89 0.23", "quadrupole_coupling_eQVzz/h_MHz": {"HSE06": 1.78, "DD-PBE0": 1.74, "r²SCAN": 1.65, "PBEsol": 1.56}, "η_in_HSE06": 0.47}, {"nucleus": "¹⁷O", "count": 1, "place_Å": "2.35 0.61 0.19", "from_the_nearest_atom_with_the_most_spin_Å": 2.81, "neighbours": "2 Zr at 2.00 to 2.19 Å and 1 Hf at 2.16 Å", "spin_on_each_atom": {"HSE06": 0.018, "DD-PBE0": 0.019, "r²SCAN": 0.02, "PBEsol": 0.023}, "spin_in_its_sphere_in_HSE06": {"s": 0.001, "p": 0.014}, "isotropic_a_MHz": {"HSE06": -8.14, "DD-PBE0": -7.93, "r²SCAN": -8.83, "PBEsol": -7.0}, "core's_part_of_a_in_HSE06_MHz": 2.27, "axial_b_MHz": {"HSE06": -3.01, "DD-PBE0": -3.08, "r²SCAN": -3.35, "PBEsol": -3.52}, "principal_values_in_HSE06_MHz": [-14.2, -5.19, -5.06], "axis_of_b_in_HSE06": "0.67 0.74 -0.07", "quadrupole_coupling_eQVzz/h_MHz": {"HSE06": 1.57, "DD-PBE0": 1.52, "r²SCAN": 1.4, "PBEsol": 1.23}, "η_in_HSE06": 0.51}], "agreement_between_methods": {"about": "Each is against HSE06. The overlap is 1 − Σ|s − s′|/Σ(|s| + |s′|) over all atoms, and is 1 where their spins are the same. The counts and the mean are over the shells above that have a principal value of 5 MHz or more in HSE06, and the mean is of the changes' sizes, in the principal value whose axis lies nearest to that of HSE06's largest. DD-PBE0 has nearly HSE06's share of exact exchange in this host, so their agreement is little test.", "DD-PBE0": {"overlap_of_the_atoms'_spins": 0.99, "shells_with_the_same_sign_of_a": "8 of 8", "same_strongest_shell": true, "mean_change_in_the_largest_principal_value_percent": 2}, "r²SCAN": {"overlap_of_the_atoms'_spins": 0.98, "shells_with_the_same_sign_of_a": "8 of 8", "same_strongest_shell": true, "mean_change_in_the_largest_principal_value_percent": 12}, "PBEsol": {"overlap_of_the_atoms'_spins": 0.93, "shells_with_the_same_sign_of_a": "8 of 8", "same_strongest_shell": true, "mean_change_in_the_largest_principal_value_percent": 8}}, "host_crystal": {"space_group": "Pc", "primitive_cell_Å": ["0.0000 5.0511 0.0000", "-0.0077 0.0000 5.0781", "5.2654 0.0000 -0.0080"], "supercell_matrix": [[-2, 1, -1], [1, -2, -1], [-1, -2, 1]], "nearest_image_Å": 12.5}, "run_times": ["a rough start in PBEsol or PBEsol+U, an HSE06 relaxation, and the couplings in HSE06 and then in the three other methods, in VASP (144 atoms): 7,951 s on 16 vCPUs (AMD EPYC)."]}